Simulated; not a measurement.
{"property": "core-level binding energies and their shifts (XPS)", "surface": "fluorinated monoclinic HfO₂(001), with 7.6 bridging F per nm²", "species": "SiMe2(NMe2)2 (bis(dimethylamino)dimethylsilane), adsorbed whole. 1 of its N is bonded to 1 Hf of the surface.", "structure_from": "r²SCAN+rVV10 in our DFT code relaxed it, after a search with a learned potential. It's the lowest structure found in which the adsorbate stays whole, and its reactions, which may lead lower, weren't searched for. In that functional it lies at -1.36 eV from the clean slab and the free adsorbate.", "series": ["Core levels after adsorption of SiMe2(NMe2)2 on monoclinic HfO₂(001), changing how the surface is ended"], "slab": "The slab was cut from the bulk crystal, with 4 trilayers, of which the lowest is held. Water was split on it, at places that were sought with the learned potential PET-MAD and ranked in r²SCAN+rVV10, and each OH was then replaced by F. Its back has the same ending, which is held too. Here its cell has 16 F, 56 O, 32 Hf, Si, 6 C, 18 H and 2 N in all, on 1.06 nm², which makes 0.95 of the added species per nm². A form in which half of the F have changed places with O is lower by about 0.01 eV for each F. The clean face is metastable, as a rearranged form of a slab of 104 atoms lies about 0.2 eV lower in r²SCAN+rVV10.", "definition": "A binding energy is the energy that takes one electron out of that atom's core shell, with the other electrons relaxed and the nuclei held, as in the main line of an X-ray photoelectron spectrum (XPS). It counts from the clean face's vacuum level, with the substrate's own lines held where they are on the clean face, as spectra are aligned in practice. A measured spectrum counts from the sample's Fermi level, and so lies several eV lower, so it's the distances between the lines here, the substrate's included, that compare with one. A shift is this line less the other, so that a positive one is a higher binding energy. Its initial-state part is the change in the depth of the shell's Kohn–Sham level without a hole, and its final-state part is the rest, which is negative where the hole is better screened. Satellites, multiplets and vibrations are left out.", "method": "Plane-wave PAW DFT in VASP 6.6.1, in r²SCAN, HSE06 and PBEsol, all on that one structure, with a cutoff of 450 eV, real-space projectors, Gaussian smearing of 0.05 eV, the Γ point, and the Coulomb kernel cut off across the vacuum. The PAW files are F, O, Hf_sv_GW, Si_GW, C, H and N_GW. Each energy is the difference of two self-consistent total energies, with and without the hole (ΔSCF). The hole is spherical and has no spin, and the rest of the core is frozen. The runs have no spin. The electron leaves the slab. Our own classical correction turns the thin slab, with a hole in every cell, into a thick solid with one hole. It treats the hole as a charge in a layered dielectric (after Komsa and Pasquarello, Phys. Rev. Lett. 110, 095505, 2013), whose permittivity is the slab's own answer to a field in r²SCAN. With a hole the bands' fillings are held, with few or no empty bands, so VASP's warnings of too few bands and of their order are expected. The energy is minimised until a step gains under 3 meV, or for at most 16 steps (twice, if those still gain over 30), in PBEsol from the ground state's orbitals, and then in each other functional from the last one's. That aims at the state which grows out of the ground state, though where the hole pulls an empty level down, electrons can drift into it. Charges are Bader's, from critic2, and count the hole's own. They're only a rough guide to a shift, since a hole makes its atom's basin swell, and the border between two atoms of one element moves easily. So a species' gain of Bader electrons overstates what the hole draws from the slab, most of all where its atom is bonded to the surface. A bond here is a distance within about 0.4 Å of the sum of two covalent radii.", "scale": "The calculation gives only differences, so each functional is made to match one measured line of each element, which no shift depends on: Si 2p3/2 at 107.1 eV in SiH4 gas (our estimate from the 107.3 eV that Ozaki et al., 2016 give for Si 2p, which we take for the doublet's centre); N 1s at 405.52 eV in NH3 gas (as given by Jana and Herbert, 2023); C 1s at 290.84 eV in CH4 gas (as given by Wang and Chong, 2025); Hf 4f7/2 at 14.2 eV from the Fermi level in hafnium (as given by the X-Ray Data Booklet), with HSE06 made to match r²SCAN on HfCl4 gas instead; O 1s at 539.9 eV in H2O gas (as given by Ozaki et al., 2016). ", "known_errors": "Our lab check was on OH, water and small molecules on oxides, half of them on TiO₂. r²SCAN missed 14 measured shifts between two lines of one element in one sample by 0.30 eV on average, or 11% of their mean size (HSE06 by 0.31 eV and PBEsol by 0.29 eV), and by 1.1 at most, and had the right sign in 14 of the 14 of 0.2 eV or more. It missed 4 distances between lines of unlike elements by 0.34 eV on average, or 0.16% (HSE06 by 0.26 eV and PBEsol by 0.53 eV), and by 0.5 at most. That met our own marks. It had no case like this one, with such a species on this sort of substrate, so these values' errors may be larger. A transition metal's own line in a compound is less sure: r²SCAN missed 6 measured shifts of Ti, Cr, Fe and Co between gases by 0.45 eV on average, or 18% (HSE06 by 0.30 eV). The scale of Hf is set in a metallic crystal, and carries over to other materials less well. On such scales r²SCAN's binding energies of gases were off from measurements by -0.1 to +0.1 eV for Sn, -1.2 to -0.3 eV for Ti, -1.1 to -0.3 eV for Cr, +0.3 to +0.4 eV for Fe and +0.2 to +0.9 eV for Co (at most 0.3%), and no other element was tested. A distance between such a line and another element's has that error too, and shifts between like compounds should be surer. On the molecules by which we chose the PAW files, r²SCAN's shifts differed on average from those of all-electron PySCF, whose whole core relaxes, by 0.18 eV for Si (7%; 6 molecules; 0.11 eV in the final-state part alone), 0.04 eV for N (1%; 8 molecules; 0.02 eV in the final-state part alone), 0.05 eV for C (1%; 10 molecules; 0.03 eV in the final-state part alone), 0.04 eV for Hf (2%; 3 molecules; 0.25 eV in the final-state part alone) and 0.03 eV for O (2%; 8 molecules; 0.05 eV in the final-state part alone). In tests on a few insulators and semiconductors, a line moved by 0.03 eV on average and 0.16 at most with the holes twice as far apart, at the same coverage (21 holes, in PBEsol); by 0.03 eV on average and 0.10 at most with a thicker slab (9 holes, in PBEsol); by 0.01 eV on average and 0.08 at most with a finer k-mesh (15 holes, in PBEsol); by 0.03 eV on average and 0.13 at most with a cutoff of 600 eV and exact projectors (9 holes, in r²SCAN). Between our thin slabs of one compound, the distance of the substrate's own lines from each other varies by up to about 0.4 eV (0.7 in SrTiO₃). No shift of a surface species from a free molecule was checked against measurements, and such a one also has the error of the face's vacuum level. The lines are for this coverage, and include the field of the species in the other cells. In three PBEsol tests outside metals, a quarter of the coverage moved a line by 0.14 to 0.37 eV, or 14 to 27% of the species' change to the vacuum level. A line also depends on its structure: bonds 0.02 Å shorter moved one molecule's Hf 4f by 0.22 eV.", "substrate": {"about": "Its own lines are of a hole on one atom near the clean slab's middle, which is only 5 Å under its outermost atoms, moved by their initial-state shifts to the mean of that element's atoms there.", "binding_energy_eV": {"Hf 4f7/2": {"r²SCAN": 22.56, "HSE06": 22.59, "PBEsol": 22.15}, "O 1s": {"r²SCAN": 536.44, "HSE06": 536.48, "PBEsol": 536.52}}, "standard_deviation_of_those_atoms'_levels_in_r²SCAN_eV": {"Hf": 0.04, "O": 0.17}, "electronic_permittivity_in_the_slab's_middle_in_r²SCAN": 4.3, "change_of_the_vacuum_level_from_the_clean_face's_in_r²SCAN_eV": -1.12}, "lines": [{"line": "Si 2p3/2", "atom": "Si1", "which_is": "Si in SiMe2(NMe2)2, bonded to 2 N and 2 C", "atoms_like_it_with_itself": 1, "bond_lengths_ang": {"N": [1.71, 1.85], "C": [1.86, 1.88]}, "height_over_the_clean_face's_outermost_heavy_atom_ang": 2.8, "binding_energy_eV": {"r²SCAN": 106.67, "HSE06": 106.73, "PBEsol": 106.6}, "shifts": [{"from": "free SiMe2(NMe2)2's Si bonded to 2 N and 2 C", "eV": {"r²SCAN": 0.73, "HSE06": 0.76, "PBEsol": 0.7}, "initial-state_part_in_r²SCAN_eV": 1.7, "final-state_part_in_r²SCAN_eV": -0.97}], "in_r²SCAN": {"bader_charge_without_and_with_the_hole_e": [2.91, 2.31], "species'_gain_of_bader_electrons_with_the_hole": 0.11, "correction_for_the_hole's_images_already_included_eV": 3.64}}, {"line": "N 1s", "atom": "N2", "which_is": "N in SiMe2(NMe2)2, bonded to 2 C and Si, and to Hf of the surface", "atoms_like_it_with_itself": 1, "bond_lengths_ang": {"C": [1.49, 1.49], "Si": [1.85], "surface Hf": [2.5]}, "height_over_the_clean_face's_outermost_heavy_atom_ang": 1.5, "binding_energy_eV": {"r²SCAN": 404.62, "HSE06": 404.7, "PBEsol": 404.71}, "shifts": [{"from": "free SiMe2(NMe2)2's N bonded to 2 C and Si", "eV": {"r²SCAN": 0.96, "HSE06": 1.02, "PBEsol": 0.9}, "initial-state_part_in_r²SCAN_eV": 2.37, "final-state_part_in_r²SCAN_eV": -1.41}], "in_r²SCAN": {"bader_charge_without_and_with_the_hole_e": [-1.44, -1.29], "species'_gain_of_bader_electrons_with_the_hole": 0.16, "correction_for_the_hole's_images_already_included_eV": 3.47}}, {"line": "C 1s", "atom": "C3", "which_is": "C in SiMe2(NMe2)2, bonded to 3 H and N", "atoms_like_it_with_itself": 4, "bond_lengths_ang": {"H": [1.09, 1.1, 1.1], "N": [1.45]}, "height_over_the_clean_face's_outermost_heavy_atom_ang": 2.7, "binding_energy_eV": {"r²SCAN": 291.31, "HSE06": 291.34, "PBEsol": 291.24}, "shifts": [{"from": "free SiMe2(NMe2)2's C bonded to 3 H and N", "eV": {"r²SCAN": 0.27, "HSE06": 0.29, "PBEsol": 0.23}, "initial-state_part_in_r²SCAN_eV": 1.18, "final-state_part_in_r²SCAN_eV": -0.91}], "in_r²SCAN": {"bader_charge_without_and_with_the_hole_e": [0.41, -0.73], "species'_gain_of_bader_electrons_with_the_hole": 0.08, "range_of_the_like_atoms'_initial-state_shifts_from_this_one_eV": [-0.01, 0.19], "correction_for_the_hole's_images_already_included_eV": 3.61}}, {"line": "N 1s", "atom": "N4", "which_is": "N in SiMe2(NMe2)2, bonded to 2 C and Si", "atoms_like_it_with_itself": 1, "bond_lengths_ang": {"C": [1.44, 1.45], "Si": [1.71]}, "height_over_the_clean_face's_outermost_heavy_atom_ang": 2.5, "binding_energy_eV": {"r²SCAN": 404.12, "HSE06": 404.16, "PBEsol": 404.23}, "shifts": [{"from": "free SiMe2(NMe2)2's N bonded to 2 C and Si", "eV": {"r²SCAN": 0.46, "HSE06": 0.48, "PBEsol": 0.41}, "initial-state_part_in_r²SCAN_eV": 1.46, "final-state_part_in_r²SCAN_eV": -1.0}], "in_r²SCAN": {"bader_charge_without_and_with_the_hole_e": [-1.55, -1.33], "species'_gain_of_bader_electrons_with_the_hole": 0.1, "correction_for_the_hole's_images_already_included_eV": 3.58}}, {"line": "C 1s", "atom": "C5", "which_is": "C in SiMe2(NMe2)2, bonded to 3 H and Si", "atoms_like_it_with_itself": 2, "bond_lengths_ang": {"H": [1.09, 1.09, 1.09], "Si": [1.86]}, "height_over_the_clean_face's_outermost_heavy_atom_ang": 3.0, "binding_energy_eV": {"r²SCAN": 289.93, "HSE06": 289.97, "PBEsol": 289.96}, "shifts": [{"from": "free SiMe2(NMe2)2's C bonded to 3 H and Si", "eV": {"r²SCAN": 0.35, "HSE06": 0.37, "PBEsol": 0.32}, "initial-state_part_in_r²SCAN_eV": 1.18, "final-state_part_in_r²SCAN_eV": -0.83}], "in_r²SCAN": {"bader_charge_without_and_with_the_hole_e": [-0.74, -1.4], "species'_gain_of_bader_electrons_with_the_hole": 0.09, "range_of_the_like_atoms'_initial-state_shifts_from_this_one_eV": [0.0, 0.14], "correction_for_the_hole's_images_already_included_eV": 3.67}}, {"line": "Hf 4f7/2", "atom": "Hf6", "which_is": "surface Hf bonded to 4 O and 2 F, and to N of the species", "atoms_like_it_with_itself": 1, "bond_lengths_ang": {"O": [1.93, 2.05, 2.18, 2.33], "F": [2.09, 2.15], "species N": [2.5]}, "height_over_the_clean_face's_outermost_heavy_atom_ang": -0.9, "binding_energy_eV": {"r²SCAN": 22.65, "HSE06": 22.71, "PBEsol": 22.24}, "shifts": [{"from": "the substrate's own line", "eV": {"r²SCAN": 0.09, "HSE06": 0.12, "PBEsol": 0.09}, "initial-state_part_in_r²SCAN_eV": -0.04, "final-state_part_in_r²SCAN_eV": 0.13}], "in_r²SCAN": {"bader_charge_without_and_with_the_hole_e": [2.66, 2.79], "correction_for_the_hole's_images_already_included_eV": 3.16}}], "agreement_of_the_functionals": {"shifts_whose_sign_they_agree_on": 5, "shifts_whose_sign_they_disagree_on": 0, "other_shifts_within_0.1_eV_of_zero_in_one_or_more": 1, "their_mean_span": "0.06 eV, or 13% of the shifts' mean size"}, "clean_face's_top_atoms'_binding_energies_in_r²SCAN_eV": ["Hf bonded to 4 O and 2 F, 1.1 Å deep: 22.73", "Hf bonded to 5 O and 2 F, 1.4 Å deep: 22.87"], "structure": {"about": "In Å, with z along the outward normal. The atoms with lines are numbered, and the rest of the species and the slab's nearest atoms follow.", "cell_ang": [[10.179, 0.0, 0.0], [0.0, 10.368, 0.0], [0.0, 0.0, 26.0]], "atoms": ["Si1 0.00 0.00 0.00", "N2 1.31 0.30 -1.27", "C3 -1.71 2.20 -0.09", "N4 -1.51 0.77 -0.23", "C5 -0.22 -1.83 0.23", "Hf6 0.69 0.06 -3.68", "H 0.64 -2.24 0.76", "H -1.09 -2.00 0.87", "H -0.36 -2.40 -0.69", "C 0.66 0.69 1.62", "H 0.01 0.29 2.40", "H 0.63 1.77 1.69", "H 1.68 0.37 1.85", "C -2.67 0.14 -0.80", "H -2.90 0.59 -1.79", "H -2.52 -0.93 -0.95", "H -3.56 0.29 -0.17", "H -1.92 2.67 -1.06", "H -0.83 2.68 0.33", "H -2.56 2.41 0.57", "C 2.47 -0.54 -0.88", "C 1.74 1.72 -1.16", "H 2.24 -1.59 -1.03", "H 2.74 -0.38 0.17", "H 3.33 -0.28 -1.49", "H 0.95 2.39 -1.51", "H 2.65 1.87 -1.74", "H 2.00 1.98 -0.13", "O -0.71 1.19 -2.99", "O 2.01 1.44 -4.44", "F -0.38 -1.46 -2.73", "F 2.38 -1.26 -3.49", "O 0.17 -1.45 -5.17", "F -0.26 3.74 -2.80", "F 4.84 -1.45 -2.78", "O -0.32 1.08 -5.51", "O 4.55 1.18 -2.99", "F 7.44 -1.23 -3.50", "Hf 5.80 0.04 -3.92", "F 2.37 4.01 -3.40", "Hf 3.73 2.53 -4.16", "O -0.50 -4.00 -2.99", "F -2.73 4.00 -3.39", "O 7.10 1.45 -4.54", "F 4.81 3.74 -2.78", "Hf -1.38 2.55 -4.20", "Hf -1.33 -2.66 -4.19", "Hf 1.26 2.15 -6.42", "Hf -0.94 -0.45 -6.84"]}, "run_times": ["the ground state of a slab in VASP, in PBEsol and then r²SCAN and then HSE06, with its answer to a field (131 atoms): 2,570 s on 16 vCPUs (AMD EPYC).", "a core hole of a slab in VASP, in PBEsol and then r²SCAN and then HSE06, 6 runs (131 atoms): 1,326 to 2,704 s each on 16 vCPUs (AMD EPYC, Intel Xeon)."]}